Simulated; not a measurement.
{"formula": "CeYH2Br4", "space_group": "P-6m2", "property": "band gap", "method": {"name": "HSE06, without phonons or spin–orbit coupling", "program": "dft", "known_error": "We have no test on such magnets, and in our tests on 44 magnetic insulators of 3d metals HSE06 missed the measured gap by 0.7 eV on average."}, "notes": ["Whether the gap is direct is judged in the zone of the magnetic cell, which is 4 times as large as the crystal's primitive cell and folds its bands.", "The remaining notes are on the crystal's structure and ground state.", "r²SCAN leaves the 4f electron of trivalent Ce at the Fermi level, which can make an insulator a metal. A partly filled 4f shell has several states in r²SCAN, and a calculation can end in one that is up to 0.1 eV per atom above the lowest.", "r²SCAN+rVV10 can choose the wrong magnetic order, or give one to a crystal that really has none."], "caution": "The crystal's structure or ground state is in some doubt; see the notes after the results.", "structure": {"cell": {"a": 3.924, "c": 13.985}, "sites": [["Ce", "1a", 0, 0, 0], ["Y", "1b", 0, 0, 0.5], ["H", "1c", "1/3", "2/3", 0], ["H", "1f", "2/3", "1/3", 0.5], ["Br", "2h", "1/3", "2/3", 0.3658], ["Br", "2i", "2/3", "1/3", 0.1418]], "relaxed_in": "r²SCAN+rVV10", "starting_structure": "a calculated one from the Open Quantum Materials Database"}, "values": {"band_gap_eV": 3.94, "gap_type": "indirect, but nearly direct", "least_direct_gap_eV": 3.96}, "ground_state": {"method": "r²SCAN+rVV10", "program": "dft", "energy_above_hull_meV_per_atom": 12, "band_gap_eV": 0.93, "magnetic_order": "antiferromagnetic", "kind_of_order_is_decided_in_this_method": false}, "notes_on_the_results": {"notes": ["The remaining notes are on the crystal's structure and ground state.", "The magnetic order is undecided, since the states that were compared may fill their orbitals differently."]}, "run_times": {"this_property": ["HSE06 single point with band energies (32 atoms, 15 k-points, bands at 6 k-points, spin-polarised): 12 min on 32 vCPUs (Intel Xeon)."]}}